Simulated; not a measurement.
{"formula": "Ti6NbZn5", "space_group": "Cmmm", "property": "magnetic ground state among collinear orders", "method": {"name": "r²SCAN", "program": "dft", "known_error": "On metals with no moment on V to Ni or in an f shell in our tests, it told rightly whether a magnet has a net moment or is an antiferromagnet in 4 of 7, gave moments to 7 of 18 that have no magnetic order, and made weak magnets' moments several times too large. Its competing phases and elements may have used any of our builds. Put on one zero, their energies agreed within 0.13 meV per atom in nine of ten, but about one magnetic run in fifty ended in another state."}, "notes": ["The moments are spins alone, and a site's is that within a sphere whose radius is about 0.4 of its atom's shortest bond.", "A label such as Ti1 counts that element's sites, in the structure's order."], "caution": "Some of these results are doubtful; see the notes after them.", "values": {"magnetic_order": "antiferromagnetic", "kind_of_order_is_decided_in_this_method": false, "net_moment_μB_per_formula_unit": 0.0, "site_moments_μB": {"Ti1": [0.18, -0.18], "Ti2": [0.35, -0.35], "Nb": [0.2, -0.2]}, "list_of_orders": [{"order": "the ground state's order (spins opposed in all of the Nb–Ti2 pairs at 2.73 Å, all of the Nb–Ti1 pairs at 2.74 Å, none of the Ti2–Ti2 pairs at 3.11 Å and 1/3 at 3.16 Å)", "energy_meV_per_magnetic_atom": -3.6}, {"order": "spins opposed in all of the Nb–Ti2 pairs at 2.73 Å, none of the Ti2–Ti2 pairs at 3.11 Å and 1/3 at 3.16 Å (0.4 μB on only 2/3 of the Ti)", "energy_meV_per_magnetic_atom": -1.6}, {"order": "spins opposed in all of the Nb–Ti2 pairs at 2.73 Å, none of the Ti2–Ti2 pairs at 3.11 Å and 2/3 at 3.16 Å (0.3 μB on only 2/3 of the Ti)", "energy_meV_per_magnetic_atom": -0.7}, {"order": "parallel spins (0.3 μB on only 2/3 of the Ti and 0.1 μB on Nb)", "energy_meV_per_magnetic_atom": 0}]}, "structure": {"cell": {"a": 4.478, "b": 13.419, "c": 6.272}, "sites": [["Ti", "4k", 0, 0, 0.2522], ["Ti", "8n", 0, 0.3329, 0.2478], ["Nb", "2b", 0.5, 0, 0], ["Zn", "2c", 0.5, 0, 0.5], ["Zn", "4i", 0, 0.1616, 0], ["Zn", "4j", 0, 0.1675, 0.5]], "relaxed_in": "r²SCAN", "starting_structure": "a calculated one from the Alexandria database"}, "ground_state": {"method": "r²SCAN", "program": "dft", "energy_above_hull_meV_per_atom": 34}, "notes_on_the_results": {"notes": ["By their coarse meshes of k-points, the list's energies can be several meV off.", "The magnetic order is undecided, since the lowest states are too close to rank with confidence. One of them has a net moment of 1.5 μB per formula unit, and the values are for another. Spins are opposed in all of the Nb–Ti2 pairs at 2.73 Å and in all of the Nb–Ti1 pairs at 2.74 Å. The spins form alternating (001) layers, 1.6 to 3.1 Å apart. DFT often gives a metal weak moments that the real one lacks, so this one's may not be real.", "This is the lowest state found from 26 collinear starts. The list's distances and energies, per Ti or Nb atom, are from rougher runs with fewer k-points, on the structure relaxed from parallel spins. With the full k-points, and relaxed only where that promised a gain, this state lies 3.5 meV per Ti or Nb atom below parallel spins. Relaxing this order promised next to no gain, so its structure is the one to which the parallel start relaxed. The list leaves out further states, from −0.1 up."]}}